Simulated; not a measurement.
{"formula": "NaPbIn2Br5", "space_group": "Cmc2_1", "property": "Bader charges", "method": {"name": "r²SCAN+rVV10, with Bader's analysis of the density", "program": "our DFT code", "known_error": "In our tests on over 100 crystals, our DFT code's and VASP's mean charges of an element differed by 0.01 e in the median, and by about 0.3 e at most, in perchlorates, where our DFT code's match a calculation with all the electrons."}, "notes": ["Sites are numbered by element in the order of the structure's list, and are given only where an element's atoms differ by 0.05 e or more.", "A Bader charge is not an oxidation state: in a salt it's usually smaller, and in an alloy it also counts how the atoms share the space.", "Our own script averages the atoms' charges, and gives any maximum of the density on a bond between two like atoms of a non-metal or metalloid to those atoms.", "The values leave out spin–orbit coupling.", "The remaining notes are on the crystal's structure and ground state.", "Without spin–orbit coupling, the gap in r²SCAN+rVV10 of a halide of Tl or Pb is typically about 10% too narrow.", "With spin–orbit coupling a gap in r²SCAN+rVV10 is usually too narrow, so it needn't be nearer the real one than the gap without."], "caution": "The crystal's structure or ground state is in some doubt; see the notes after the results.", "values": {"mean_charges_e": {"Na": 0.87, "Pb": 1.19, "In": 0.73, "Br": -0.7}, "charges_of_unlike_sites_e": {"Br1": -0.73, "Br2": -0.73, "Br3": -0.69, "Br4": -0.65, "Br5": -0.72}, "mean_basin_volumes_Å3": {"Na": 9.9, "Pb": 26.1, "In": 31.5, "Br": 38.5}}, "structure": {"cell": {"a": 4.429, "b": 19.159, "c": 13.739}, "sites": [["Na", "4a", 0, 0.0327, 0], ["Pb", "4a", 0, 0.278, 0.4552], ["In", "4a", 0, 0.3728, 0.1682], ["In", "4a", 0, 0.3999, 0.7734], ["Br", "4a", 0, 0.0169, 0.6894], ["Br", "4a", 0, 0.1156, 0.4423], ["Br", "4a", 0, 0.1775, 0.0957], ["Br", "4a", 0, 0.2297, 0.804], ["Br", "4a", 0, 0.4252, 0.3928]], "relaxed_in": "r²SCAN+rVV10", "starting_structure": "a calculated one from the Alexandria database"}, "ground_state": {"method": "r²SCAN+rVV10", "program": "our DFT code", "energy_above_hull_meV_per_atom": 51, "magnetic_order": "none"}, "notes_on_the_results": {"notes": ["The remaining notes are on the crystal's structure and ground state.", "The crystal's relaxation moved far from the starting structure."]}, "run_times": {"this_property": ["Our DFT code, r²SCAN+rVV10 single point with Bader charges (18 atoms, 80 k-points): 39 s on 16 vCPUs (Intel Xeon)."]}}